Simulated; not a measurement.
{"material": "P4₂/ncm AuBr(001) on I4/mmm Ca₄Sb₂O(001)", "family": "junctions of semiconductors and insulators", "design": {"substrate": "Ca4Sb2O", "film": "AuBr", "fit": 1}, "method": "One abrupt interface between two stoichiometric slabs in vacuum, at 0 K, with the film strained to the substrate. Indices are on the axes of each space group's standard setting. Each crystal was relaxed beforehand in r²SCAN+rVV10 in VASP. The learned potential PET-MAD ranked its faces and endings, and with D3 chose the arrangement, and but for magnetic metals and some other magnets set the film's thinning and inner displacements and each slab's far face, which DFT holds as they are. r²SCAN+rVV10 in our DFT code (PAW, 480 eV, dipole correction) relaxed up to 6 Å on each side of the interface, and the same atoms of each slab alone, for up to three pairs of endings. The values are those of the pair with the highest work of separation less the cost of its two cuts, which is the potential's less what the bare slabs gain in DFT. Band edges are those of the unstrained bulk crystals in HSE06, plus any spin–orbit shift from r²SCAN in VASP, lined up by the atoms' potentials in each slab's middle, and followed to the interface along any field there.", "check_against_measurements": {"summary": "The valence offsets were compared with published measurements on 103 pairs, whatever face was measured, and the conduction offsets on 40, many of them derived from measured gaps. They were 0.91 and 0.93 eV off (root mean square). Half of the valence offsets were within 0.38 eV, but 19 missed by over 1 eV, and the worst by 3.9 eV. Sorted afterwards, those with a face that is said to be made neutral by a partly filled plane, or with a warning of a field, did no better than predicting no change, and those with a gap of over 6 eV were about 1.2 eV off. The work and the dipole are unchecked. About a fifth of the library was added after this comparison: most of its magnets, ordered alloys and semimetals, every crystal of over 24 atoms, and those with Pr, Nd or a noble gas.", "properties": {"valence offset": {"bar": "missed, with a mean error in a change of 0.92 eV, against a bar of 0.35 and 1.76 for predicting no change", "least_change_taken_as_resolved": "0.95 eV"}, "conduction offset": {"bar": "missed, with a mean error in a change of 0.70 eV, against a bar of 0.35 and 1.42 for predicting no change", "least_change_taken_as_resolved": "0.95 eV"}}}, "known_limit": "Our DFT code often warns that a k-mesh, which is shifted off Γ, lacks the crystal's symmetry. For 107 bulk crystals with that warning, the HSE06 gaps were within 0.1 eV of VASP's. Its effect on the slabs is untested.", "warnings": ["Nothing tests how far the two crystals would react in time, or whether this interface could be grown. Other faces, endings or oxygen contents can give very different values."], "caution": "Some of these results are doubtful; see the notes after them.", "substrate": {"formula": "Ca4Sb2O", "space_group": "I4/mmm", "lattice_lengths_A": [4.679, 4.679, 16.253], "face": "(001)", "cells_in_the_ending": 1, "outer_planes_before_relaxing": "Ca, Sb at 0.4 Å, Ca₂O at 2.7 Å", "on_the_relaxed_bare_face": "each element's outermost atom lies at a depth of 0.0 Å for Ca, 0.2 Å for Sb and 2.5 Å for O", "hse06_gap_eV": 1.36, "r2scan_rvv10_gap_without_spin_orbit_coupling_eV": 1.24, "spin_orbit_coupling_included": true, "bare_ionisation_energy_eV": 4.03, "bare_electron_affinity_eV": 2.66}, "film": {"formula": "AuBr", "space_group": "P4_2/ncm", "lattice_lengths_A": [4.184, 4.184, 12.564], "face": "(001)", "cells_in_the_ending": 1, "outer_planes_before_relaxing": "Br, Au₂ at 2.0 Å", "on_the_relaxed_bare_face": "each element's outermost atom lies at a depth of 0.0 Å for Br and 2.0 Å for Au", "note": "The lattice lengths are the unstrained crystal's, and the bare levels the strained film's.", "hse06_gap_eV": 2.5, "r2scan_rvv10_gap_without_spin_orbit_coupling_eV": 1.82, "spin_orbit_coupling_included": true, "bare_ionisation_energy_eV": 5.8, "bare_electron_affinity_eV": 3.3}, "fit": "5 cells of AuBr(001) on 4 of Ca₄Sb₂O(001), with [2-10] along [010], in 87.6 Å² and 144 atoms; the film is strained by +0.0% and +0.0% in the plane and +0.2% along its normal", "values": {"valence_offset_eV": -1.49, "conduction_offset_eV": -0.35, "work_of_separation_J_per_m2": 0.3, "shortest_distance_across_A": 3.18, "interface_dipole_eV": 0.28, "alignment": "staggered (type II), with the lower conduction edge in AuBr and the higher valence edge in Ca₄Sb₂O"}, "standard_errors": {}, "definitions": {"valence_offset_eV": "The film's valence edge less the substrate's.", "conduction_offset_eV": "The film's conduction edge less the substrate's.", "work_of_separation_J_per_m2": "The energy to part the interface into two relaxed slabs, with the film still strained.", "shortest_distance_across_A": "The shortest distance between an atom of the substrate and one of the film.", "interface_dipole_eV": "How far joining raises the film's levels against the substrate's, from where a common vacuum level puts them."}, "search": ["the learned potential PET-MAD, with D3's dispersion, relaxed 32 placings, and has a work of separation of 0.43 J/m² for this one", "Ca₄Sb₂O ends, before relaxing and in one cell of its face, in Ca, Sb at 0.4 Å, Ca₂O at 2.7 Å", "AuBr ends, before relaxing and in one cell of its face, in Br, Au₂ at 2.0 Å"], "other_endings": [], "bonding": "shortest distance across 3.18 Å (Br–Ca, the film's atom first); contacts within 1.17 times their covalent radii and 0.7 Å of both atoms' shortest: Br–Ca 2.3 per nm² at 3.18–3.21 Å", "structure": {"cell_A": [[9.358, 0.0, 0.0], [0.0, 9.358, 0.0], [0.0, 0.0, 56.0]], "symbols": "Ca Sb Ca Ca O Sb Ca Ca Sb Ca Ca O Sb Ca Ca Sb Ca Ca O Sb Ca Ca Sb Ca Ca O Sb Ca Ca Sb Ca Ca O Sb Ca Ca Sb Ca Ca O Sb Ca Ca Sb Ca Ca O Sb Ca Ca Sb Ca Ca O Sb Ca Ca Sb Ca Ca O Sb Ca Ca Sb Ca Ca O Sb Ca Ca Sb Ca Ca O Sb Ca Ca Sb Ca Ca O Sb Ca Br Au Au Br Br Au Au Br Br Au Au Br Br Au Au Br Br Au Au Br Br Au Au Br Br Au Au Br Br Au Au Br Br Au Au Br Br Au Au Br Br Au Au Br Br Au Au Br Br Au Au Br Br Au Au Br Br Au Au Br", "substrate_atoms": 84, "positions_from_the_learned_potential_A": [[0.0, 9.36, 7.52], [2.34, 2.34, 7.75], [2.34, 4.68, 10.04], [4.68, 2.34, 10.05], [4.68, 4.68, 9.99], [2.34, 2.34, 12.31], [4.68, 4.68, 12.73], [2.34, 2.34, 15.49], [4.68, 4.68, 15.91], [4.68, 2.34, 18.17], [2.34, 4.68, 18.17], [2.34, 2.34, 18.17], [4.68, 4.68, 20.44], [2.34, 2.34, 20.86], [0.0, 0.0, 23.61], [2.34, 2.34, 24.04], [2.34, 9.35, 26.33], [9.35, 2.38, 26.32], [0.0, 9.35, 26.43], [2.31, 2.38, 28.55], [4.68, 4.65, 29.36], [0.0, 4.68, 7.52], [2.34, 7.02, 7.75], [2.34, 9.35, 10.04], [4.68, 7.02, 10.05], [4.68, 9.36, 9.99], [2.34, 7.02, 12.31], [4.68, 9.36, 12.73], [2.34, 7.02, 15.49], [4.68, 9.36, 15.91], [4.68, 7.02, 18.17], [2.34, 9.36, 18.17], [2.34, 7.02, 18.17], [4.68, 9.36, 20.44], [2.34, 7.02, 20.86], [0.0, 4.68, 23.61], [2.34, 7.02, 24.04], [2.34, 4.67, 26.3], [0.01, 6.97, 26.33], [9.36, 4.68, 26.03], [2.36, 6.96, 28.56], [4.69, 9.36, 28.93], [4.68, 9.36, 7.52], [7.02, 2.34, 7.75], [7.02, 4.68, 10.04], [0.0, 2.34, 10.05], [9.36, 4.68, 9.99], [7.02, 2.34, 12.31], [9.36, 4.68, 12.73], [7.02, 2.34, 15.49], [9.36, 4.68, 15.91], [9.36, 2.34, 18.17], [7.02, 4.68, 18.17], [7.02, 2.34, 18.17], [9.36, 4.68, 20.44], [7.02, 2.34, 20.86], [4.68, 0.0, 23.61], [7.02, 2.34, 24.04], [7.02, 9.35, 26.33], [4.68, 2.38, 26.32], [4.68, 9.36, 26.43], [7.0, 2.39, 28.58], [9.35, 4.68, 29.4], [4.68, 4.68, 7.52], [7.02, 7.02, 7.75], [7.02, 9.35, 10.04], [0.0, 7.02, 10.05], [9.36, 9.36, 9.99], [7.02, 7.02, 12.31], [9.36, 9.36, 12.73], [7.02, 7.02, 15.49], [9.36, 9.36, 15.91], [9.36, 7.02, 18.17], [7.02, 9.36, 18.17], [7.02, 7.02, 18.17], [9.36, 9.36, 20.44], [7.02, 7.02, 20.86], [4.68, 4.68, 23.61], [7.02, 7.02, 24.04], [7.02, 4.68, 26.3], [4.7, 6.97, 26.33], [4.68, 4.68, 26.04], [7.04, 6.97, 28.61], [9.35, 9.33, 28.94], [5.71, 1.75, 48.48], [4.31, 2.21, 46.49], [3.37, 8.76, 46.49], [2.9, 2.67, 44.5], [5.7, 1.74, 42.2], [2.43, 1.28, 40.22], [5.24, 0.34, 40.21], [2.9, 2.68, 38.23], [5.81, 1.69, 35.98], [4.37, 2.22, 34.04], [3.37, 8.77, 33.89], [3.01, 2.73, 32.02], [7.58, 7.36, 48.48], [6.18, 7.82, 46.49], [5.24, 5.01, 46.49], [4.78, 8.29, 44.5], [7.58, 7.36, 42.2], [4.31, 6.89, 40.22], [7.11, 5.96, 40.21], [4.77, 8.29, 38.23], [7.53, 7.39, 35.96], [6.17, 7.86, 33.93], [5.26, 5.05, 33.97], [4.74, 8.17, 31.86], [1.97, 9.23, 48.48], [0.56, 0.33, 46.49], [8.98, 6.89, 46.49], [8.52, 0.8, 44.5], [1.96, 9.23, 42.2], [8.05, 8.76, 40.22], [1.5, 7.83, 40.21], [8.51, 0.8, 38.23], [1.98, 9.22, 35.9], [0.59, 0.35, 33.9], [8.92, 6.89, 33.97], [8.62, 0.96, 31.86], [3.84, 5.49, 48.48], [2.44, 5.95, 46.49], [1.5, 3.14, 46.49], [1.03, 6.42, 44.5], [3.83, 5.48, 42.2], [0.56, 5.02, 40.22], [3.37, 4.09, 40.21], [1.03, 6.42, 38.23], [3.8, 5.53, 35.91], [2.37, 5.98, 33.93], [1.54, 3.17, 34.01], [0.9, 6.47, 31.9], [0.1, 3.62, 48.48], [8.05, 4.08, 46.49], [7.11, 1.27, 46.49], [6.65, 4.54, 44.5], [0.09, 3.61, 42.2], [6.18, 3.15, 40.22], [8.99, 2.21, 40.21], [6.64, 4.55, 38.23], [0.09, 3.61, 35.96], [8.01, 4.08, 34.0], [7.17, 1.26, 33.94], [6.65, 4.57, 31.91]], "relaxed_positions_A": [[0.0, 9.36, 7.52], [2.34, 2.34, 7.75], [2.34, 4.68, 10.04], [4.68, 2.34, 10.05], [4.68, 4.68, 9.99], [2.34, 2.34, 12.31], [4.68, 4.68, 12.73], [2.34, 2.34, 15.49], [4.68, 4.68, 15.91], [4.68, 2.34, 18.17], [2.34, 4.68, 18.17], [2.34, 2.34, 18.17], [4.68, 4.68, 20.44], [2.34, 2.34, 20.86], [0.0, 0.0, 23.61], [2.34, 2.34, 24.04], [2.34, 9.36, 26.32], [9.35, 2.35, 26.32], [0.0, 9.36, 26.39], [2.32, 2.35, 28.56], [4.68, 4.68, 28.92], [0.0, 4.68, 7.52], [2.34, 7.02, 7.75], [2.34, 9.35, 10.04], [4.68, 7.02, 10.05], [4.68, 9.36, 9.99], [2.34, 7.02, 12.31], [4.68, 9.36, 12.73], [2.34, 7.02, 15.49], [4.68, 9.36, 15.91], [4.68, 7.02, 18.17], [2.34, 9.36, 18.17], [2.34, 7.02, 18.17], [4.68, 9.36, 20.44], [2.34, 7.02, 20.86], [0.0, 4.68, 23.61], [2.34, 7.02, 24.04], [2.33, 4.68, 26.31], [-0.0, 7.01, 26.32], [9.36, 4.68, 26.33], [2.35, 7.01, 28.58], [4.69, 9.37, 28.91], [4.68, 9.36, 7.52], [7.02, 2.34, 7.75], [7.02, 4.68, 10.04], [0.0, 2.34, 10.05], [9.36, 4.68, 9.99], [7.02, 2.34, 12.31], [9.36, 4.68, 12.73], [7.02, 2.34, 15.49], [9.36, 4.68, 15.91], [9.36, 2.34, 18.17], [7.02, 4.68, 18.17], [7.02, 2.34, 18.17], [9.36, 4.68, 20.44], [7.02, 2.34, 20.86], [4.68, 0.0, 23.61], [7.02, 2.34, 24.04], [7.02, 9.36, 26.33], [4.68, 2.34, 26.32], [4.68, 9.36, 26.4], [7.02, 2.35, 28.6], [9.35, 4.7, 28.97], [4.68, 4.68, 7.52], [7.02, 7.02, 7.75], [7.02, 9.35, 10.04], [0.0, 7.02, 10.05], [9.36, 9.36, 9.99], [7.02, 7.02, 12.31], [9.36, 9.36, 12.73], [7.02, 7.02, 15.49], [9.36, 9.36, 15.91], [9.36, 7.02, 18.17], [7.02, 9.36, 18.17], [7.02, 7.02, 18.17], [9.36, 9.36, 20.44], [7.02, 7.02, 20.86], [4.68, 4.68, 23.61], [7.02, 7.02, 24.04], [7.02, 4.68, 26.32], [4.69, 7.02, 26.33], [4.68, 4.68, 26.38], [7.02, 7.01, 28.61], [9.35, 9.34, 28.91], [5.72, 1.75, 48.44], [4.32, 2.21, 46.45], [3.38, 8.76, 46.45], [2.92, 2.68, 44.46], [5.71, 1.74, 42.16], [2.44, 1.28, 40.18], [5.25, 0.35, 40.17], [2.91, 2.68, 38.19], [5.78, 1.69, 35.93], [4.32, 2.22, 33.98], [3.38, 8.76, 33.85], [2.96, 2.67, 31.93], [7.59, 7.36, 48.44], [6.19, 7.82, 46.45], [5.25, 5.02, 46.45], [4.79, 8.29, 44.46], [7.59, 7.36, 42.16], [4.32, 6.89, 40.18], [7.12, 5.96, 40.17], [4.78, 8.29, 38.19], [7.56, 7.4, 35.89], [6.19, 7.86, 33.87], [5.27, 5.03, 33.94], [4.74, 8.12, 31.84], [1.98, 9.24, 48.44], [0.57, 0.34, 46.45], [8.99, 6.89, 46.45], [8.53, 0.8, 44.46], [1.97, 9.23, 42.16], [8.06, 8.77, 40.18], [1.51, 7.83, 40.17], [8.52, 0.81, 38.19], [1.98, 9.21, 35.85], [0.57, 0.35, 33.87], [8.97, 6.88, 33.9], [8.58, 1.0, 31.86], [3.85, 5.49, 48.44], [2.45, 5.95, 46.45], [1.51, 3.15, 46.45], [1.04, 6.42, 44.46], [3.84, 5.49, 42.16], [0.57, 5.02, 40.18], [3.38, 4.09, 40.17], [1.04, 6.42, 38.19], [3.82, 5.54, 35.87], [2.35, 5.97, 33.9], [1.59, 3.14, 33.99], [0.99, 6.48, 31.84], [0.11, 3.62, 48.44], [8.06, 4.08, 46.45], [7.12, 1.27, 46.45], [6.66, 4.55, 44.46], [0.1, 3.62, 42.16], [6.19, 3.15, 40.18], [9.0, 2.22, 40.17], [6.65, 4.55, 38.19], [0.1, 3.61, 35.92], [8.02, 4.09, 33.97], [7.15, 1.26, 33.91], [6.64, 4.53, 31.91]], "largest_force_eV_per_A": 0.041}, "notes_on_the_results": {"warnings": ["The calculated cell of AuBr differs in shape from its measured one by over 5%, so the fit and the strains may not be the real crystal's."]}, "run_times": ["structure search with the learned potential PET-MAD and D3 (144 atoms): 156 s on 16 vCPUs (AMD EPYC).", "r²SCAN+rVV10 potentials and edges of a bulk crystal in our DFT code, 2 runs (7 to 8 atoms): 5 to 9 s each on 16 vCPUs (AMD EPYC).", "HSE06 band edges of a bulk crystal in our DFT code, 2 runs (7 to 8 atoms): 9 s each on 16 vCPUs (AMD EPYC).", "r²SCAN+rVV10 relaxation of a slab in our DFT code, 3 runs (60 to 144 atoms): 27 to 510 s each on 16 vCPUs (AMD EPYC, Intel Xeon).", "r²SCAN+rVV10 single point of a slab in our DFT code, 3 runs (60 to 144 atoms): 25 to 183 s each on 16 vCPUs (AMD EPYC, Intel Xeon)."]}